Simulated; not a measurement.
{"formula": "Ge4TeSe3", "space_group": "R3m", "property": "point defect", "of": {"defect": "Se on Ge's site", "site": ["Ge", "9b", 0.1599, 0.8401, 0.3338]}, "method": {"name": "r²SCAN+rVV10 supercell at one k-point, searched from several starting structures in PBEsol, corrected for its size, and set against HSE06's band edges, with the energies of the states that are stable or nearly so from a larger supercell of 96 atoms", "program": "VASP 6.6.1, with our DFT code for the band edges and the permittivity, and pydefect 0.10.1 for the correction", "known_error": "This sort of defect wasn't checked systematically, but donors' levels deeper than 0.1 eV were 0.4 eV from measured ones on average, and anion vacancies' 0.6 eV; formation energies were 0.5 eV off for Schottky and Frenkel pairs, nearly all in halides, and a like calculation of neutral oxygen vacancies was 0.8 eV off; those tests had no larger supercell."}, "notes": ["The remaining notes are on the crystal's structure and ground state.", "The ground state's two gaps alone don't show whether spin–orbit coupling has inverted the bands.", "With spin–orbit coupling a gap in r²SCAN+rVV10 is usually too narrow, unless the bands are inverted, so it needn't be nearer the real one than the gap without."], "caution": "Some of these results are doubtful; see the notes after them.", "structure": {"cell": {"a": 7.955, "c": 10.702}, "sites": [["Ge", "3a", 0, 0, 0], ["Ge", "9b", 0.1599, 0.8401, 0.3338], ["Te", "3a", 0, 0, 0.5296], ["Se", "9b", 0.1672, 0.8328, 0.8763]], "relaxed_in": "r²SCAN+rVV10", "starting_structure": "an ordered model of a disordered alloy, made by putting other elements into a structure from the Materials Project or the Crystallography Open Database and relaxing it with the learned potential PET-OMat"}, "values": {"host_band_gap_eV": 0.36, "stable_charges": [0, -2], "further_charges_may_be_stable": true, "transition_levels": [{"charges": "0/-2", "above_valence_band_eV": 0.03, "below_conduction_band_eV": 0.33}], "formation_energy_with_fermi_level_at_valence_band_top_eV": {"0": 1.55, "-2": 1.61}, "formation_energy_with_fermi_level_in_mid_gap_eV": 1.24, "growth_for_these_energies": {"favours_the_defect": "most", "chemical_potentials_from_elements_at_0_K_eV": {"Se": -0.42, "Ge": -0.07}, "in_equilibrium_with": ["the phases into which the crystal would decompose, in its place", "solid GeTe from Alexandria", "solid GeSe₂ from the Materials Project"]}, "opposite_growth": {"chemical_potentials_from_elements_at_0_K_eV": {"Se": -0.48, "Ge": 0.0}, "in_equilibrium_with": ["the phases into which the crystal would decompose, in its place", "elemental Ge", "solid GeTe from Alexandria"], "adds_to_formation_energy_eV": 0.13}}, "ground_state": {"method": "r²SCAN+rVV10", "program": "our DFT code", "energy_above_hull_meV_per_atom": 65, "magnetic_order": "none"}, "notes_on_the_results": {"notes": ["Charges from +2 to −2 were calculated, in a supercell of 48 atoms whose images lie 9.9 Å apart. There, at one mean-value k-point, away from Γ, VASP relaxed 46 defect structures with PBEsol, and then, with r²SCAN+rVV10, the best at each charge that the defect held. A relaxation stops, often at its first step in the second functional, once it is predicted to gain under 4 meV more in the first or 8 meV in the second, and that gain is counted. One that runs out of steps may have up to 50 meV left. The size correction (after Kumagai and Oba) uses a static permittivity of 30 to 68 by axis, from our DFT code's perturbation theory with r²SCAN. That functional gives this crystal a direct gap of only 0.25 eV, so the permittivity is a rough one, from a coarse k-mesh that avoids the points of high symmetry. Each of two sites of Ge had its own search through the charges. The numbers here are for the site Ge2, on which the defect costs least in r²SCAN+rVV10, to within 0.05 eV, at a charge of −2.", "Aligned by the mean electrostatic potential, HSE06's valence-band top lies 0.03 eV below r²SCAN+rVV10's, and its conduction-band bottom 0.11 eV above r²SCAN+rVV10's, whose gap is 0.22 eV with the supercell's settings. These values leave out spin–orbit coupling, which narrows the ground state's gap by 0.11 eV. Unless it is said below, a deep level stays put while those edges move, so its depth changes by that edge's shift.", "With r²SCAN+rVV10, VASP also relaxed the states that are stable or nearly so in a larger supercell, of 96 atoms whose images lie 14.1 Å apart, and corrected them likewise. That changed their energies by +0.80 eV at +2, +0.46 eV at 0 and +1.37 eV at −2. The results include those changes, while the structures and any other state's energy are the first cell's. Counting from the valence-band top, the first cell alone gave (0/−1) shallow, under 0.01 eV from the valence-band top by a hydrogen-like model; (−1/−2) shallow, about 0.012 eV from the valence-band top by a hydrogen-like model. A still larger cell might move the formation energy by up to as much again, either way.", "The level (0/−2) takes more than one electron at once, but there the charge −1 lies 0.02 eV higher by a hydrogen-like estimate, so near that a negative U isn't shown. At a charge of 0 the hole has a wide orbital made of the band's own states, so that hole's energy is counted from the valence-band top, and moves with it from r²SCAN to HSE06.", "At a charge of 0, it has 1 Te at 2.52 Å and 1 Se at 2.72 Å, where Ge had 2 Se at 2.61 Å and 2 Te at 2.81 to 3.04 Å, and lies 0.5 Å off the site. At a charge of −2, it has 1 Te at 2.58 Å and 2 Ge at 2.67 to 2.73 Å, where Ge had 2 Se at 2.61 Å and 2 Te at 2.81 to 3.04 Å, and lies 1.0 Å off the site, and 2 Se atoms have moved 0.7 to 0.8 Å away from the defect's site.", "These energies put the crystal 65 meV per atom above its competing phases of other formulas, so it is taken as level with them, which narrows the chemical potentials' range or fixes them.", "At a charge of 0 and −2 at least one starting structure didn't settle, or rearranged the whole cell, and is left out.", "The levels on the other site are only for information, and are from r²SCAN+rVV10's energies in the first supercell, counted from HSE06's valence-band top. On Ge1 it costs 0.03 eV more in mid-gap, and has (0/−1) shallow, under 0.01 eV from the valence-band top by a hydrogen-like model; (−1/−2) shallow, about 0.012 eV from the valence-band top by a hydrogen-like model.", "With the Fermi level at the valence-band top, the formation energy is 1.94 eV at a charge of +2. By these runs that charge is never stable, and in a larger cell the defect may not keep it.", "No growth is in equilibrium with so unstable a crystal. Its own atoms' chemical potentials are on average 0.07 eV higher than those that are used, and one element's may be several times that, which would shift the formation energies, but not the levels.", "At a charge of +2, 0 and −2 the larger supercell changed the energy by far more than is usual, so the two cells may have relaxed to different structures, and the energies and levels there are less sure. Only the nearest neighbours are listed, so longer bonds may be left out. An element's sites are numbered in the order in which the structure lists them.", "The remaining notes are on the crystal's structure and ground state.", "In r²SCAN+rVV10, a gap as narrow as this crystal's is often half the real one, or less."]}, "run_times": {"this_property": ["Our DFT code, r²SCAN single point, 2 runs (8 atoms): 5 s (54 k-points) and 8 s (200 k-points) on 4 vCPUs (AMD EPYC).", "Our DFT code, r²SCAN single point with band energies, 5 runs (8 atoms): from 7 s (112 k-points, bands at 27 k-points) to 14 s (112 k-points, bands at 101 k-points) on 4 vCPUs (AMD EPYC), summing to 44 s.", "Our DFT code, HSE06 single point with band energies, 3 runs (8 atoms, 108 k-points, bands at 3 k-points): 64 to 75 s each on 16 vCPUs (AMD EPYC), summing to 3.5 min.", "Our DFT code, r²SCAN DFPT permittivity and Born charges with their ground state (8 atoms, 50 k-points): 2.8 min on 4 vCPUs (AMD EPYC).", "Our DFT code, r²SCAN DFPT Γ-point phonons with their ground state (8 atoms, 50 k-points): 23 s on 16 vCPUs (AMD EPYC).", "pydefect, finite-size charge corrections, 36 runs: 2 to 3 s each on 4 vCPUs, summing to 77 s.", "Its runs, timed or not, include those on the perfect crystal, and any on an element, but not those behind its hull of competing phases."]}}